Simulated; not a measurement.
{"formula": "Mn3V(PO4)6", "space_group": "R3", "property": "magnetic ground state among collinear orders", "method": {"name": "r²SCAN+U (U = 1.7 eV on Mn and 1 eV on V)", "program": "dft", "known_error": "On oxides and halides with a U in our tests, it told rightly whether a magnet has a net moment or is an antiferromagnet in 158 of 184, missed measured ordered moments by 0.3 μB on average, and gave an order to 10 of 11 that really have none. Its competing phases and elements may have used any of our builds. Put on one zero, their energies agreed within 0.13 meV per atom in nine of ten, but about one magnetic run in fifty ended in another state."}, "notes": ["The moments are spins alone, and a site's is that within a sphere whose radius is about 0.4 of its atom's shortest bond.", "A label such as Mn1 counts that element's sites, in the structure's order.", "The polarisation is averaged over about 0.1 eV."], "caution": "Some of these results are doubtful; see the notes after them.", "structure": {"cell": {"a": 8.129, "c": 21.41}, "sites": [["Mn", "3a", 0, 0, 0], ["Mn", "3a", 0, 0, 0.2139], ["Mn", "3a", 0, 0, 0.5069], ["V", "3a", 0, 0, 0.7212], ["P", "9b", 0.0015, 0.2858, 0.6087], ["P", "9b", 0.0026, 0.7211, 0.1108], ["O", "9b", -0.019, 0.8076, 0.7704], ["O", "9b", 0.0884, 0.2207, 0.264], ["O", "9b", 0.0822, 0.2172, 0.5562], ["O", "9b", 0.0065, 0.8134, 0.0487], ["O", "9b", 0.1985, 0.7473, 0.8304], ["O", "9b", 0.1478, 0.4798, 0.3366], ["O", "9b", 0.1374, 0.4991, 0.6141], ["O", "9b", 0.2016, 0.7549, 0.1229]], "relaxed_in": "r²SCAN+U (U = 1.7 eV on Mn and 1 eV on V)", "starting_structure": "a calculated one from the Materials Project"}, "values": {"magnetic_order": "ferrimagnetic", "kind_of_order_is_decided_in_this_method": false, "net_moment_μB_per_formula_unit": 2.0, "magnetisation_T": 0.057, "site_moments_μB": {"Mn1": 2.53, "Mn2": -2.55, "Mn3": 2.62, "V": 0.05, "O2": -0.04, "O3": -0.06, "O4": -0.04, "O5": -0.04, "O7": -0.06, "O8": -0.04}, "spin_polarisation_at_fermi_level_percent": 91, "whole_band_gap_of_the_insulating_spin_eV": 1.92, "list_of_orders": [{"order": "the ground state's order (spins opposed in all of the Mn1–Mn2 pairs at 4.58 Å, all of the Mn2–Mn3 pairs at 4.77 Å and all of the Mn1–Mn2 pairs at 5.34 Å)", "energy_meV_per_magnetic_atom": -5.2}, {"order": "spins opposed in none of the Mn1–Mn2 pairs at 4.58 Å, all of the Mn2–Mn3 pairs at 4.77 Å and none of the Mn1–Mn2 pairs at 5.34 Å", "energy_meV_per_magnetic_atom": -4.1}, {"order": "spins opposed in all of the Mn1–Mn2 pairs at 4.58 Å, none of the Mn2–Mn3 pairs at 4.77 Å and all of the Mn1–Mn2 pairs at 5.34 Å", "energy_meV_per_magnetic_atom": -1.9}, {"order": "parallel spins", "energy_meV_per_magnetic_atom": 0}]}, "ground_state": {"method": "r²SCAN+U", "program": "dft", "energy_above_hull_meV_per_atom": 56}, "notes_on_the_results": {"notes": ["By their coarse meshes of k-points, the list's energies can be several meV off.", "The crystal's relaxation moved far from the starting structure.", "The magnetic order is undecided, since the lowest states are too close to rank with confidence. One of them has a net moment of 4.0 μB per formula unit, and the values are for another. Spins are opposed in all of the Mn1–Mn2 pairs at 4.58 Å and in all of the Mn2–Mn3 pairs at 4.77 Å.", "This is the lowest state found from 23 collinear starts. The list's distances and energies, per Mn, are from rougher runs with fewer k-points, on the structure relaxed from parallel spins. With the two compared states relaxed and with the full k-points, this state lies 6.4 meV per Mn below parallel spins. The list leaves out further states, from +3.2 up.", "The starting structure's symmetry leaves electrons in a partly filled degenerate level, so strains that split it were tried too, and led to this state. Parallel spins weren't found with the same distortion, so the small difference between the two may hold more than a coupling of the spins.", "The electrons with a U may settle in several states, and this is the lowest that a search found in this cell.", "The ground state's Fermi level lies less than 0.1 eV below a gap of about 1.8 eV, with 1 hole between them for every 34 atoms. A functional without exact exchange, or a high symmetry, can spread out a carrier that the real crystal traps. It is a half-metal, with its gap in the minority spin. The polarisation's average reaches an edge of that gap, so the polarisation isn't a half-metal's 100% in the other spin, and the crystal may only be near one.", "The crystal comes out as a metal with its U, which suits insulators: a U favours moments, and an order of charges or orbitals that would open a gap can be missed."]}}